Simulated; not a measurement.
{"formula": "Y2InAs", "space_group": "Cmcm", "property": "electric field gradients and quadrupole couplings", "method": {"name": "r²SCAN+rVV10", "program": "dft", "known_error": "In our tests on 74 crystals, 83 quadrupole couplings of various elements lay typically 10% from the measured ones, and within 25% four times in five, though small ones can be far off."}, "notes": ["The gradients are for atoms at rest. Vzz is the tensor's principal value of largest size. A coupling is the size of eQVzz/h, for the isotope's tabulated quadrupole moment Q (Stone, IAEA, INDC(NDS)-0833, 2021). A site's number counts its element's sites in the structure's order.", "Spin–orbit coupling is left out, which can move the gradients at and beside In. In our tests it moved some heavy elements' by next to nothing, and Bi's in Bi₂Se₃ by over half."], "caution": "Some of these results are doubtful; see the notes after them.", "values": {"sites": {"Y1": {"Vzz_1e21_V_per_m2": -3.04, "asymmetry": 0.89}, "Y2": {"Vzz_1e21_V_per_m2": -1.12, "asymmetry": 0.07}, "In": {"Vzz_1e21_V_per_m2": -5.11, "asymmetry": 0.47, "isotope": "115In", "quadrupole_coupling_size_MHz": 95.5, "highest_NQR_line_MHz": 15.6}, "As": {"Vzz_1e21_V_per_m2": -6.33, "asymmetry": 0.02, "Vzz_axis": "along b (towards a neighbouring Y)", "isotope": "75As", "quadrupole_coupling_size_MHz": 47.6, "highest_NQR_line_MHz": 23.8}}}, "structure": {"cell": {"a": 4.245, "b": 23.266, "c": 4.247}, "sites": [["Y", "4c", 0, 0.0699, 0.25], ["Y", "4c", 0, 0.3117, 0.25], ["In", "4c", 0, 0.4579, 0.25], ["As", "4c", 0, 0.1896, 0.25]], "relaxed_in": "r²SCAN+rVV10", "starting_structure": "a calculated one from the Alexandria database"}, "ground_state": {"method": "r²SCAN+rVV10", "program": "dft", "energy_above_hull_meV_per_atom": 39, "magnetic_order": "none"}, "notes_on_the_results": {"notes": ["By Löwdin's projections, As's p orbital along the axis of Vzz holds 1.38 electrons, and the two across it 1.35 each on average. These counts move charge from anions to cations, so they compare only between sites with like neighbours, and to about 0.03 electron. In our tests an imbalance of under 0.2 electron followed the gradient poorly.", "At Y1, Y2 and In, a coarser mesh of k-points may change the gradient by up to a quarter, or by 0.04 × 10²¹ V/m² where it is small.", "Where the asymmetry is near 1, Vzz's sign and axis say little."]}, "run_times": {"this_property": ["r²SCAN+rVV10 single point with electric field gradients, 2 runs (8 atoms): 16 s (880 k-points) and 26 s (1,920 k-points) on 16 vCPUs (AMD EPYC).", "r²SCAN+rVV10 single point (8 atoms, 480 k-points): 15 s on 16 vCPUs (AMD EPYC).", "Together these used 15 vCPU-minutes."]}}